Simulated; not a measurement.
{"step": "Ir(EtCp)(chd)* → Ir(cyclo[C(CHCH3)CHCHCHCH])(chd)* + H*", "covered_by": "H*, 10 in the cell, or 5.5 a nm²", "abbreviations": {"EtCp": "ethylcyclopentadienyl, C7H9", "chd": "1,3-cyclohexadiene, C6H8"}, "face": "Ir(211)", "about": "Part of a network of reactions for the thermal atomic layer deposition of Ir on itself. The slab was cut from the crystal at rev-vdW-DF2's lattice (a = 3.859 Å), and is 8.5 Å thick, with its lowest 50% of atoms held. It has (111) terraces three atoms wide, between (100) steps. In rev-vdW-DF2's tests of this slab with Cl, CO and an adatom, a finer k-mesh than the energies' moved an energy of adsorption by up to 0.008 eV (0.4%), a wider cell (where the site was the same) by 0.009 eV (0.5%), and more held layers by 0.02 eV (1.2%), where the percentages are of those energies' mean size.", "method": "Plane-wave PAW DFT in our DFT code. rev-vdW-DF2 made the structures and vibrations, from starts that learned potentials proposed, and r²SCAN+rVV10, optB88-vdW and RPBE are single points on those structures. optB88-vdW is close kin to rev-vdW-DF2, so their agreement shows little. RPBE has no dispersion, so it binds large fragments too weakly, to the slab and to each other. A star marks what is adsorbed. Energies are electronic, with no zero-point energy unless they say so. PET-MAD ran with D3 dispersion. The slab is Ir120, with its lowest 60 atoms held, in a cell of 1.82 nm² by 27.5 Å, with a dipole correction. Its k-mesh is 2×2 shifted for structures and 2×2 shifted for energies, which are extrapolated from a Gaussian smearing of 0.2 eV. Each energy had a search for lower electronic states. rev-vdW-DF2's also tested for a magnet, and the other methods have spin only where it found one. In a bond or a structure the slab's atoms are marked (s) and the layer's (l), and z is from the slab's highest atom under the layer alone. Atoms count as bonded within 1.22 times the sum of their covalent radii plus 0.1 Å, and hollows of different stacking aren't told apart. Wavenumbers are with the slab held still, so by the reduced mass the stretch of a bond to one of its atoms is too low, by up to about half where that atom is much the lighter. The layer is held still too, so the stretch of a heavy atom's bond to one of its light atoms can be several times too low. The layer's copies are spectators, and whatever the equation names is added to them. Every structure has that same count, which stay whole on the slab but are arranged anew, and its energy is taken against the layer alone, as its own search arranged it, which needn't be the lowest way. What is added can squeeze the spectators into the rest of a small cell, which can cost more than on a wide face at this coverage. Only a metal atom that is added, bare or in a complex, may bond to spectators, and not if one of its ligands is their like. Any other bond to one counts as another species, and so as another step. Whether such a layer would form, or last at a process's temperature, isn't tested here. Each reactant and product is at its lowest found, in a cell of its own with the whole layer. But Ir(EtCp)(chd)* was sought by landing the free molecule, so a lower form may lie behind a barrier. A path may pass through such a form, and the values still count from the given one.", "the_layer_alone_in_rev-vdW-DF2": {"copies_by_their_bonds": {"H to 2 Ir": 10}}, "search": "The learned potential PET-MAD began 18 scans and 40 guesses with the bonds half made, tried tops in 64 further arrangements of the spectators, and refined the lowest. DFT tried 3 of its lowest paths, and a lower one may exist. Moves between sites, of the spectators too, are taken to be faster than the step.", "known_errors": ["Against 15 barriers of small molecules on Ru, Rh, Ir and NiAl, derived from measurements (three are those of functionals that match molecular beams, one of them RPBE), the mean absolute error was 0.41 eV (46% of the mean size) in rev-vdW-DF2, 0.50 (55%) in r²SCAN+rVV10, 0.35 (39%) in optB88-vdW and 0.16 (18%) in RPBE. On average rev-vdW-DF2 put the 7 from the gas 0.56 eV (77%) too low, the 5 splittings on the surface 0.29 eV (31%) too low and the 3 recombinations 0.28 eV (22%) too high. In rev-vdW-DF2, 29 differences between them of over 0.2 eV (0.87 on average) were 58% off, and 86% had the right sign. So rev-vdW-DF2 missed our pass mark (0.2 eV and 25%, with differences under 50% off and 85% right in sign). RPBE met it. Trends between faces are barely tested. No measured case had a halogen, a precursor or a large ligand, or was on Mo or a silicide.", "In all 26 whole reactions that were checked against tabulated enthalpies (of metal halides, carbonyls and RuO₄), all four methods put the way from the gaseous precursor to the film too far uphill, by a mean 1.6 to 1.9 eV a molecule (47% to 57% of the mean size). Their spread doesn't show this error, and how it's shared among the steps is unknown.", "That check is of clean faces. Among spectators only two values were checked, water's binding among O on Ru and CO's barrier to burning among O on Rh (with 0.44 of a layer, against the measured 0.5), and the mean absolute error was 0.18 eV (20% of the mean size) in rev-vdW-DF2, 0.33 (37%) in r²SCAN+rVV10, 0.18 (21%) in optB88-vdW and 0.27 (30%) in RPBE. These are too few for a pass.", "A lower arrangement may exist. A fragment that is no step's reactant has seldom had such a start.", "Of 161 random states and tops on covered faces, a search twice as long from another seed found one lower by over 0.1 eV for 29 (18%), by 1.12 eV at most, and only a higher one for 25. It found one for 1 of the 2 that had none.", "In 14 random cases with no spin in the narrower cells, VASP's r²SCAN+rVV10 gave the saddles' heights over their two ends within 0.008 eV of this program's on average (1.0% of their mean size), and 0.04 eV at worst."], "outcome": "The top is a saddle that was converged on DFT's forces, with a negative curvature along its mode. DFT relaxations from its two sides gave the structures before and after it. Those could stop at 0.05 eV/Å, so either may be a shelf and no true minimum.", "top_above_the_reactants_eV": {"covered": {"rev-vdW-DF2": 0.74, "r²SCAN+rVV10": 0.68, "optB88-vdW": 0.84, "RPBE": 0.9, "range": "0.22 eV, 28% of their mean size (0.16 eV without RPBE)"}, "clean": {"rev-vdW-DF2": 0.31, "r²SCAN+rVV10": 0.26, "optB88-vdW": 0.37, "RPBE": 0.4}}, "top_above_the_free_molecule_eV": {"covered": {"rev-vdW-DF2": -2.83, "r²SCAN+rVV10": -3.59, "optB88-vdW": -2.57, "RPBE": 0.58, "range": "4.17 eV, 174% of their mean size (1.02 eV without RPBE)", "signs": "differ, but only by RPBE's"}, "clean": {"rev-vdW-DF2": -4.66, "r²SCAN+rVV10": -5.43, "optB88-vdW": -4.47, "RPBE": -1.51}}, "rise_of_the_top_from_the_clean_face_eV": {"rev-vdW-DF2": 1.83, "r²SCAN+rVV10": 1.84, "optB88-vdW": 1.9, "RPBE": 2.1, "range": "0.27 eV, 14% of their mean size (0.07 eV without RPBE)", "signs": "agree"}, "entrance": "PET-MAD pressed the molecule through the layer onto the slab and lifted it off in several ways, and DFT relaxed only the highest point of the lowest one or two, with the height of its centre held and springs that keep its bonds from stretching far, which can raise it. A point whose layer then moved by over 0.8 Å is passed over, so the easiest way in may be lower. It lay 3.0 Å from the slab, and at -0.52 eV against the free molecule in rev-vdW-DF2. So no clear barrier over the gas was seen, but the potential may hide one further in.", "rates": {"about": "By transition-state theory, at kT/h over the highest in free energy of the top and the two sides, with no tunnelling, diffusion or count of equivalent paths. Where two fragments meet, a constant is per site, and is to be multiplied by both coverages. The adsorbate's atoms vibrate harmonically on a rigid slab, with imaginary modes and those under 50 cm⁻¹ raised to that, which understates the entropy of what is loosely bound. They leave out the layer's own vibrations and the entropy of its arrangements. The products apart have no energy here, so no rise to them is counted.", "°C": [200, 300, 400], "forward": {"rev-vdW-DF2_zero_point_change_to_the_top_eV": -0.14, "rev-vdW-DF2_prefactor_over_the_top_at_300_°C_per_s": "2.2e+12", "log10_rate_constant_per_s": {"rev-vdW-DF2": [5.9, 7.0, 7.9], "r²SCAN+rVV10": [6.5, 7.5, 8.3], "optB88-vdW": [4.8, 6.1, 7.1], "RPBE": [4.1, 5.6, 6.6], "range": [2.4, 1.9, 1.7], "range_without_RPBE": [1.7, 1.4, 1.2]}}, "from_the_gas": {"about": "Of an ideal gas that is trapped at every collision, and then either leaves or takes this step, on 15 sites a nm². It assumes a free way to where the path begins, which may be a ready hole in the layer, so the real chance may be orders of magnitude lower.", "collisions_per_site_and_s_at_10_Pa": [4200.0, 3800.0, 3500.0], "log10_chance_per_collision_if_the_way_in_is_free": {"rev-vdW-DF2": [0.0, 0.0, 0.0], "r²SCAN+rVV10": [0.0, 0.0, 0.0], "optB88-vdW": [0.0, 0.0, 0.0], "RPBE": [-12.4, -11.5, -10.8], "range": [12.4, 11.5, 10.8], "range_without_RPBE": [0.0, 0.0, 0.0]}}}, "in_rev-vdW-DF2": {"apart": {"Ir(EtCp)(chd)*": "Ir to 5 Ir; C to 1 Ir (×5)", "H*": "H to 2 Ir"}, "along_the_path": {"before": {"eV_against_the_top_on_the_structures_mesh": -0.58, "parting_C6–H8_Å": 1.1, "bonded": "Ir to 5 Ir; C to 1 Ir (×5)"}, "top": {"eV_against_the_top_on_the_structures_mesh": 0.0, "parting_C6–H8_Å": 1.41, "bonded": "Ir to 5 Ir; C to 1 Ir (×6); H to 1 Ir"}, "after": {"eV_against_the_top_on_the_structures_mesh": -0.53, "parting_C6–H8_Å": 2.25, "bonded": "Ir to 5 Ir; C to 1 Ir (×6); H to 2 Ir"}}, "at_the_top": {"bonds_to_the_slab_Å": {"Ir1–Ir(s)": [2.64, 2.74, 2.76, 2.8, 2.9], "C6–Ir(s)": [2.31], "H8–Ir(s)": [1.75], "C9–Ir(s)": [2.12], "C10–Ir(s)": [2.33], "C14–Ir(s)": [2.12], "C16–Ir(s)": [2.18], "C30–Ir(s)": [2.13]}, "own_bonds_Å": {"C2–C6": 1.51, "C6–C9": 1.47, "C9–C10": 1.44, "Ir1–C12": 2.24, "C10–C12": 1.51, "C12–C14": 1.52, "C9–C16": 1.5, "C14–C16": 1.53, "Ir1–C18": 2.27, "Ir1–C20": 2.14, "C18–C20": 1.42, "Ir1–C22": 2.21, "C20–C22": 1.44, "C22–C24": 1.51, "C24–C27": 1.53, "C18–C30": 1.48, "C27–C30": 1.53}, "bader_charge_e": 0.01, "bader_charges_e": {"Ir1": 0.27, "C2": 0.04, "C6": -0.05, "C9": -0.09, "C10": -0.09, "C12": -0.08, "C14": -0.09, "C16": -0.09, "C18": -0.06, "C20": -0.09, "C22": -0.08, "C24": 0.04, "C27": 0.05, "C30": -0.1}, "work_function_eV": {"the_layer_alone": 5.71, "with_it": 4.36}, "wavenumbers_cm-1": "630i 66 77 88 116 124 134 142 166 208 213 216 230 244 265 319 324 363 376 423 445 452 520 530 533 581 609 630 646 665 727 739 818 831 833 841 845 873 886 896 910 928 931 948 956 987 993 1005 1021 1028 1053 1056 1080 1100 1103 1128 1137 1155 1180 1186 1193 1206 1244 1255 1284 1306 1335 1337 1359 1365 1382 1404 1412 1421 1427 1442 1684 2767 2817 2870 2880 2917 2941 2970 2976 2990 3005 3015 3029 3041 3050 3075 3086", "to_the_nearest_spectators_Å": ["H7–H(l) 2.36", "H19–H(l) 2.44", "H31–H(l) 2.60"], "structure_Å": "Ir1 0.00 0.00 0.95; C2 5.92 0.75 2.95; H3 6.90 1.15 2.67; H4 5.95 0.47 4.01; H5 5.18 1.55 2.81; C6 5.59 -0.48 2.12; H7 6.34 -1.28 2.20; H8 6.08 -0.10 0.85; C9 4.22 -1.00 2.05; C10 3.09 -0.11 1.94; H11 3.09 0.90 2.33; C12 1.83 -0.93 1.85; H13 1.49 -1.07 2.90; C14 2.34 -2.27 1.35; H15 1.70 -3.13 1.58; C16 3.80 -2.41 1.80; H17 4.00 -3.14 2.60; C18 -0.74 1.77 2.16; H19 -0.20 2.70 1.93; C20 -0.11 0.77 2.94; H21 0.87 0.94 3.41; C22 -0.80 -0.49 2.96; H23 -0.29 -1.35 3.40; C24 -2.31 -0.52 3.11; H25 -2.54 -0.98 4.09; H26 -2.76 -1.19 2.36; C27 -2.92 0.88 3.03; H28 -4.00 0.82 2.81; H29 -2.82 1.37 4.02; C30 -2.22 1.77 2.01; H31 -2.61 2.81 2.10; Ir(s) -0.32 1.48 -1.40; Ir(s) 0.22 -1.20 -1.39; Ir(s) 2.09 0.64 -0.74; Ir(s) -2.55 1.05 0.04; Ir(s) -1.99 -1.64 0.01; Ir(s) 4.51 -0.23 0.09; Ir(s) 2.64 -2.12 -0.75; Ir(s) 4.99 -3.01 0.07; H(l) 6.77 -2.56 0.26; H(l) -1.37 4.03 0.24; H(l) -3.10 5.16 1.11"}}, "notes": ["On the clean face, the saddle's mode hardly changes the reacting C–H distance, so it's mainly another motion, such as a turn, a slide or an approach to the slab."], "doubts": ["Some of these results are doubtful; see the notes after them."], "notes_on_the_results": {"doubts": ["Ir(EtCp)(chd)* has a ring that lies on the surface, and holds its Ir by only one carbon, so it's well on the way to splitting.", "Ir(EtCp)(chd)* on the clean face has a ring that lies on the slab, and holds its Ir by only one carbon, so it's well on the way to splitting."]}, "run_times": ["a search for a fragment's layers with the learned potential PET-MAD (163 atoms): 3,599 s on 16 vCPUs (AMD EPYC).", "anneals by molecular dynamics, and relaxations with a learned potential, and not DFT (130 atoms): 64 s on one shared H100.", "relaxations with a learned potential, and not DFT (130 atoms): 1 s on one shared H100.", "rev-vdW-DF2 relaxation of a slab in our DFT code, 4 runs (130 atoms): 131 to 173 s each on 16 vCPUs (AMD EPYC).", "rev-vdW-DF2 single point on a slab in our DFT code, with a search for lower electronic states, 4 runs (130 to 161 atoms): 123 to 670 s each on 16 vCPUs (AMD EPYC, Intel Xeon).", "a search for a fragment's poses with the learned potential PET-MAD (151 atoms): 2,101 s on 16 vCPUs (AMD EPYC).", "a search for a step's saddles with the learned potential PET-MAD, 2 runs (151 to 161 atoms): 3,072 to 4,378 s each on 16 vCPUs (Intel Xeon).", "a search for a fragment's poses among spectators with the learned potential PET-MAD (161 atoms): 2,455 s on 16 vCPUs (Intel Xeon).", "rev-vdW-DF2 search for a saddle and its ends in our DFT code, with the learned potential PET-MAD choosing the steps (161 atoms): 3,149 s on 16 vCPUs (AMD EPYC).", "r²SCAN+rVV10 single point on a slab in our DFT code, with a search for lower electronic states, 2 runs (130 to 161 atoms): 235 to 370 s each on 16 vCPUs (AMD EPYC).", "optB88-vdW single point on a slab in our DFT code, with a search for lower electronic states, 2 runs (130 to 161 atoms): 80 to 218 s each on 16 vCPUs (AMD EPYC, Intel Xeon).", "RPBE single point on a slab in our DFT code, with a search for lower electronic states, 2 runs (130 to 161 atoms): 65 to 111 s each on 16 vCPUs (AMD EPYC).", "rev-vdW-DF2 force constants of an adsorbate by finite differences in our DFT code, 6 runs (161 atoms): 1,583 to 3,043 s each on 16 vCPUs (AMD EPYC, Intel Xeon)."]}